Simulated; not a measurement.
{"material": "amorphous Si₅₅Al₄₅ oxynitride with 31% N", "nominal_atomic_percent": {"Al": 17.74, "N": 18.78, "O": 41.8, "Si": 21.68}, "how_its_cells_were_made": "The learned potential PET-MAD-S 1.6 cooled 6 melts of about 99 atoms (starting temperature 3900 to 4300 K) at 85 to 95 K/ps, with its pressure corrected to DFT's, to 45% of their starting temperature, and then to 300 K in a few ps. VASP, in r²SCAN+rVV10 without spin, then relaxed each glass's atoms and volume at 0 K. Springs kept the hot anions from pairing. So fast a quench leaves more disorder than a real glass has, and the composition may really crystallise or unmix.", "cell": "Number 4 of 6. One cell's values scatter about the glass's.", "atoms_in_the_cell": {"Al": 18, "N": 18, "O": 42, "Si": 21}, "structure": {"method": "A learned potential's quench, last relaxed in r²SCAN+rVV10 by our DFT code.", "cubic_cell_side_angstrom": 10.367, "positions_angstrom": {"Al": [[8.51, 9.41, 8.29], [0.32, 0.1, 2.77], [8.2, 2.25, 1.21], [8.63, 4.91, 0.52], [9.12, 7.17, 6.84], [9.25, 0.01, 0.47], [3.82, 1.31, 9.65], [3.82, 9.14, 6.12], [6.97, 2.79, 8.87], [6.0, 0.02, 10.19], [1.56, 5.34, 6.75], [1.23, 1.68, 0.45], [2.47, 9.13, 8.97], [6.05, 4.15, 1.88], [7.6, 7.53, 10.18], [5.13, 3.64, 4.77], [1.11, 0.25, 5.82], [5.49, 5.53, 9.8]], "N": [[10.2, 10.17, 4.48], [4.54, 2.25, 3.54], [2.02, 0.96, 2.39], [2.17, 0.12, 10.26], [3.8, 7.85, 4.8], [0.45, 2.5, 9.29], [10.04, 9.23, 1.53], [7.63, 0.84, 5.41], [4.34, 9.47, 9.23], [2.29, 1.54, 5.14], [1.53, 7.48, 9.46], [8.96, 7.77, 8.92], [1.23, 5.41, 4.84], [2.72, 2.81, 0.02], [4.58, 0.65, 1.09], [6.12, 10.22, 3.17], [2.4, 3.67, 2.85], [8.32, 2.41, 7.64]], "O": [[6.16, 4.42, 8.43], [5.65, 1.68, 9.29], [0.21, 6.31, 7.48], [4.54, 4.38, 1.1], [5.62, 5.79, 6.09], [6.23, 7.09, 9.14], [1.65, 3.51, 6.95], [3.07, 6.17, 6.83], [6.79, 9.5, 8.62], [3.14, 8.88, 2.21], [4.24, 3.16, 6.2], [8.64, 6.77, 1.04], [9.43, 0.3, 9.09], [5.38, 7.56, 2.64], [0.15, 6.96, 2.84], [9.81, 7.46, 5.28], [2.93, 6.38, 2.77], [9.11, 9.15, 6.74], [6.55, 2.4, 1.93], [8.78, 3.05, 4.7], [9.91, 1.46, 1.39], [8.66, 3.87, 2.11], [9.91, 5.4, 9.82], [2.05, 4.88, 8.71], [7.62, 0.67, 0.52], [8.83, 5.56, 4.09], [6.7, 3.54, 6.01], [6.78, 5.26, 0.65], [2.05, 5.28, 0.78], [4.96, 0.03, 5.72], [2.28, 9.57, 6.97], [8.02, 5.8, 6.98], [3.99, 6.33, 9.7], [8.06, 3.28, 10.17], [8.0, 8.2, 2.92], [7.28, 8.89, 5.12], [2.97, 1.96, 8.08], [4.88, 8.01, 7.05], [0.14, 1.15, 6.91], [6.55, 4.34, 3.59], [6.68, 8.78, 0.77], [3.96, 5.1, 4.58]], "Si": [[9.8, 1.73, 8.2], [10.27, 6.31, 4.3], [6.69, 4.98, 6.93], [2.43, 6.09, 9.8], [1.89, 3.22, 8.79], [2.49, 5.15, 3.75], [5.43, 8.45, 8.48], [3.8, 7.7, 3.12], [10.36, 6.77, 9.08], [6.32, 10.21, 4.91], [8.23, 4.18, 3.69], [5.41, 1.27, 2.47], [4.18, 6.47, 5.75], [7.96, 2.38, 5.98], [2.78, 2.06, 3.56], [6.54, 8.69, 2.44], [8.72, 9.8, 5.26], [2.93, 4.0, 1.22], [2.86, 2.46, 6.46], [9.37, 7.81, 2.1], [3.02, 10.27, 1.39]]}}, "density": {"method": "The volume that VASP's r²SCAN+rVV10 gave after the learned potential's quench.", "known_error": "It was 4% from the measured density (root mean square) in 45 oxide glasses and dense films.", "g_per_cm3": 2.98}, "thermal_conductivity": {"method": "Calculated by the harmonic theory of Allen and Feldman, in r²SCAN+rVV10 without spin, by our plane-wave PAW DFT code. That relaxed the cell's atoms again at its volume, to 0.003 eV/Å, and found its force constants by perturbation theory, at 500 eV and Γ. They were interpolated to 4×4×4 wavevectors, with the long-ranged forces of the Born charges. A mode's diffusivity sums its couplings to the others by the heat flux, and we gave that sum's delta function a Gaussian's standard deviation of 1.6 meV, which is four spacings of the lower half of the modes. The modes have Bose–Einstein statistics, and the structure is frozen at every temperature. Anharmonicity, the long free paths of sound waves, any electrons' heat and a film's interfaces are left out.", "known_error": "It usually reads low, and it failed its check on films. For about 55 bulk oxide glasses at room temperature, it gave a median 0.8 of the measured value, and 0.65 to 1.1 for eight in ten. About a quarter of those were measured as diffusivities, which we multiplied by our own heat capacities. For 19 oxide and nitride films the median was 0.8 too, but that range was 0.5 to 1.6, and it predicted the changes between one laboratory's films no better than assuming none. In–Zn and In–Ga–Zn oxides read 0.45 to 0.75, and no oxide of Hf or Zr could be checked. Other temperatures are nearly unchecked, and the cold values can be much lower still, as Si₃N₄'s was at 100 K.", "at_300_k_w_per_m_k": 1.27, "along_x_y_and_z_at_300_k_w_per_m_k": [1.26, 1.2, 1.34], "by_temperature_w_per_m_k": {"100 K": 0.498, "150 K": 0.781, "200 K": 0.994, "250 K": 1.15, "300 K": 1.27, "400 K": 1.42, "500 K": 1.51, "600 K": 1.57}}, "dielectric_response": {"method": "Perturbation theory in r²SCAN+rVV10 by our DFT code, on a shifted 2×2×2 mesh, with the ions' part from the harmonic modes at Γ. One soft mode can dominate that part in a cell.", "known_error": "These weren't themselves checked against measurements. In 356 oxide cells both constants were a median 2% above those of a method in VASP, whose static constant erred by about 25% against measured oxides. That one was 1.6 to 1.8 times too high for five of nine films with much La or Zr, and only 0.4 to 0.6 of the four highest measured constants, those of Nb₂O₅, SrTa₂O₆, LaLuO₃ and a bismuth borate.", "electronic_dielectric_constant": 3.09, "static_dielectric_constant": 8.55, "mean_born_charges_e": {"Al": 2.82, "N": -2.21, "O": -1.88, "Si": 3.24}}, "run_times": ["r²SCAN+rVV10 relaxation, perturbation theory with a field and Allen–Feldman sums in our DFT code (99 atoms): 361 s on 16 vCPUs (AMD EPYC)."]}